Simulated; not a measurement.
{"material": "amorphous La₄₉Zr₃₀Al₂₁ oxide", "family": "amorphous high-κ oxides", "design": {"base": "La", "second": "Al", "second_percent": 21, "third": "Zr", "third_percent": 30, "fourth": null, "fourth_percent": 0, "nitrogen": 0}, "nominal_atomic_percent": {"Al": 7.92, "La": 18.49, "O": 62.26, "Zr": 11.32}, "method": "One cell of this glass, which learned potentials quenched from the melt and DFT then relaxed. One cell's values scatter about the glass's. Springs kept the hot anions from pairing. So fast a quench leaves more disorder than a real glass has, and the composition may really crystallise or unmix. VASP then calculated the cells in r²SCAN+rVV10 at one k-point, without spin. A cell counts as relaxed if no force is over 0.15 eV/Å. A learned potential proposes how the ions follow a strain or a field, and directions in which it slides are pinned. That can leave one cell's modulus a fifth too high. The moduli are Voigt's averages, an upper bound. Neighbours are counted within 1.32 times the cation's usual distance to its three nearest anions, and their means are over the cations. The mean bond length averages each kind of bond's median. The formation energy is from the elements' crystals and molecules, whose runs had their own cutoff and k-meshes, with no correction. The electrons' responses are plain r²SCAN's. The spectrum is of independent electrons on a finer mesh, with the empty bands raised by HSE06's shift. Tauc's line is fitted where α is 30,000 to 200,000 per cm, and no gap is given where it ends well below the cells' lowest transitions. The index is at 633 nm, from ε∞ in a finite field, with that spectrum's dispersion.", "check_against_measurements": {"summary": "Against measurements on dense films and bulk glasses of oxides and oxynitrides, this method's mean error, and its root-mean-square error in a change, were: density 1% low and 5% (45 cases); Young's modulus 18% low and 21% (29 cases); index 1% high and 3% (34 cases); dielectric constant κ 3% low and 37% (76 cases); Tauc gap 13% low and 23% (31 cases, and 1 with no value). Over amorphous materials of all sorts, they were 1% high and 2% for 50 bond lengths, and 1% high and 13% for 53 coordination numbers. No formation energy or thermal conductivity was compared.", "properties": {"density": {"bar": "met", "least_change_taken_as_resolved": "12%"}, "Young's modulus": {"bar": "missed, with an error in a change of 21% (23% among films), against a bar of 11% and 64% for predicting no change", "least_change_taken_as_resolved": "26%"}, "refractive index": {"bar": "missed, with an error in a change of 4.1% among films, against a bar of 3.5% and 19% for predicting no change", "least_change_taken_as_resolved": "7%"}, "dielectric constant κ": {"bar": "missed, with an error in a change of 37% (45% among films), against a bar of 15% and 90% for predicting no change", "least_change_taken_as_resolved": "57%"}, "Tauc gap": {"bar": "missed, with an error in a change of 23%, against a bar of 9% and 39% for predicting no change", "least_change_taken_as_resolved": "26%"}, "mean bond length": {"bar": "missed, with an error in a change of 2.7% among films, against a bar of 2% and 22% for predicting no change", "least_change_taken_as_resolved": "4%"}, "mean coordination number": {"bar": "missed, with an error in a change of 13% (15% among films), against a bar of 10% and 69% for predicting no change", "least_change_taken_as_resolved": "17%"}}}, "known_limit": "In the comparison with measurements, five of nine films with much La or Zr had a calculated κ of 1.6 to 1.8 times the measured one, though two of LaLuO₃ had a third too little. So a rise in κ that comes from adding either may not be real.", "atoms_in_the_cell": {"Al": 7, "La": 19, "O": 63, "Zr": 12}, "density_g_per_cm3": 5.631, "youngs_modulus_gpa": 101.763, "mean_coordination": 6.289, "mean_bond_length_angstrom": 2.304, "formation_energy_ev_per_atom": -3.635, "static_dielectric_constant": 25.184, "refractive_index": 2.052, "tauc_gap_ev": 5.243, "bulk_modulus_gpa": 108.262, "shear_modulus_gpa": 37.877, "electronic_dielectric_constant": 4.084, "hse06_gap_between_levels_at_gamma_ev": 5.11, "failures": [], "structure_from_the_learned_potential": {"cubic_cell_side_angstrom": 11.34, "positions_angstrom": {"Al": [[0.343, 6.154, 7.647], [9.165, 6.341, 2.319], [0.159, 10.744, 9.898], [3.115, 0.886, 9.337], [5.76, 1.518, 2.377], [2.371, 9.261, 3.082], [6.807, 9.368, 6.269]], "La": [[6.6, 5.022, 8.47], [6.295, 4.903, 2.484], [0.555, 7.869, 11.297], [4.574, 0.152, 5.587], [3.107, 3.402, 7.034], [9.424, 8.699, 8.166], [10.488, 8.718, 4.234], [2.866, 0.002, 0.933], [7.705, 1.092, 8.433], [5.407, 9.514, 9.298], [1.953, 8.942, 7.097], [8.737, 0.393, 4.827], [1.438, 5.959, 4.505], [4.065, 7.073, 0.863], [8.087, 10.575, 0.538], [6.064, 9.041, 3.055], [1.78, 3.756, 0.096], [10.683, 3.395, 2.666], [8.369, 3.132, 0.142]], "O": [[0.753, 3.415, 9.342], [6.497, 5.318, 4.801], [2.733, 1.966, 4.781], [1.282, 8.023, 3.64], [6.094, 5.247, 0.198], [2.394, 6.257, 10.818], [8.706, 4.636, 2.06], [7.586, 10.086, 7.74], [3.974, 9.854, 3.489], [3.719, 1.329, 7.786], [8.009, 6.86, 7.647], [5.922, 8.649, 0.551], [1.07, 1.698, 1.308], [11.151, 4.277, 4.742], [8.444, 8.555, 10.426], [5.616, 2.715, 3.759], [10.565, 7.102, 1.652], [5.565, 7.046, 9.767], [8.47, 5.488, 10.241], [9.289, 6.546, 4.097], [6.863, 11.322, 10.257], [6.606, 0.018, 2.255], [6.895, 1.342, 6.163], [3.697, 10.807, 10.159], [8.635, 2.798, 4.489], [9.482, 1.327, 1.18], [2.033, 5.704, 7.635], [9.572, 10.322, 2.774], [9.601, 1.686, 6.901], [4.778, 6.087, 7.272], [11.124, 6.595, 9.277], [3.549, 4.693, 4.736], [0.332, 9.217, 9.111], [6.72, 10.413, 4.838], [4.007, 4.138, 1.418], [9.424, 2.902, 9.285], [10.043, 0.187, 9.306], [6.358, 2.644, 1.182], [4.155, 4.433, 9.479], [5.429, 3.516, 6.904], [8.611, 8.642, 5.775], [3.25, 8.302, 8.868], [5.118, 9.745, 6.948], [1.631, 4.199, 2.692], [3.01, 7.443, 5.551], [10.917, 1.343, 3.803], [4.007, 1.443, 2.263], [4.804, 6.825, 3.074], [1.319, 0.627, 9.343], [6.616, 2.972, 9.804], [8.13, 4.44, 6.524], [10.655, 4.738, 7.508], [1.308, 10.72, 3.095], [7.644, 7.084, 1.81], [2.546, 8.812, 1.32], [0.792, 2.079, 6.706], [6.272, 7.821, 5.378], [10.927, 10.606, 5.681], [0.217, 10.398, 0.287], [10.811, 4.263, 0.221], [0.082, 7.395, 6.449], [2.395, 10.751, 5.866], [3.434, 2.053, 10.688]], "Zr": [[11.111, 1.864, 8.483], [6.72, 3.22, 5.461], [1.0, 0.655, 5.183], [5.03, 3.387, 11.001], [9.883, 3.504, 6.046], [4.669, 6.479, 5.278], [11.054, 0.233, 1.971], [7.239, 7.096, 11.101], [3.533, 6.361, 8.914], [7.964, 6.611, 5.676], [10.305, 4.758, 9.672], [3.289, 3.187, 3.272]]}}, "structure_relaxed_by_dft": {"cubic_cell_side_angstrom": 11.329, "positions_angstrom": {"Al": [[0.333, 6.155, 7.631], [9.151, 6.369, 2.312], [0.151, 10.736, 9.892], [3.107, 0.874, 9.334], [5.761, 1.514, 2.38], [2.359, 9.224, 3.073], [6.786, 9.36, 6.261]], "La": [[6.599, 5.021, 8.45], [6.307, 4.892, 2.491], [0.564, 7.859, 11.272], [4.567, 0.16, 5.562], [3.102, 3.389, 7.042], [9.426, 8.723, 8.143], [10.507, 8.718, 4.214], [2.876, 11.311, 0.951], [7.676, 1.11, 8.423], [5.413, 9.5, 9.3], [1.963, 8.938, 7.104], [8.722, 0.36, 4.847], [1.436, 5.935, 4.546], [4.062, 7.051, 0.853], [8.076, 10.551, 0.53], [6.054, 9.032, 3.041], [1.798, 3.754, 0.081], [10.685, 3.406, 2.667], [8.371, 3.141, 0.14]], "O": [[0.769, 3.408, 9.322], [6.514, 5.317, 4.8], [2.731, 1.962, 4.789], [1.293, 7.967, 3.62], [6.101, 5.232, 0.198], [2.384, 6.22, 10.818], [8.714, 4.657, 2.058], [7.571, 10.091, 7.717], [3.962, 9.848, 3.441], [3.708, 1.307, 7.777], [8.024, 6.859, 7.639], [5.928, 8.656, 0.536], [1.09, 1.689, 1.342], [11.115, 4.305, 4.738], [8.433, 8.547, 10.398], [5.614, 2.707, 3.761], [10.512, 7.178, 1.621], [5.557, 7.035, 9.764], [8.47, 5.486, 10.236], [9.293, 6.57, 4.082], [6.848, 11.324, 10.252], [6.593, 0.006, 2.248], [6.862, 1.329, 6.162], [3.685, 10.782, 10.161], [8.629, 2.779, 4.499], [9.484, 1.329, 1.157], [2.026, 5.704, 7.6], [9.54, 10.321, 2.777], [9.571, 1.665, 6.909], [4.771, 6.065, 7.269], [11.126, 6.593, 9.263], [3.555, 4.682, 4.738], [0.325, 9.214, 9.096], [6.696, 10.4, 4.828], [4.01, 4.135, 1.422], [9.424, 2.904, 9.272], [10.019, 0.182, 9.301], [6.359, 2.635, 1.184], [4.141, 4.423, 9.484], [5.423, 3.5, 6.903], [8.598, 8.656, 5.751], [3.232, 8.283, 8.898], [5.103, 9.741, 6.951], [1.632, 4.216, 2.696], [3.025, 7.459, 5.551], [10.906, 1.343, 3.794], [4.01, 1.442, 2.271], [4.799, 6.806, 3.075], [1.314, 0.622, 9.325], [6.618, 2.981, 9.787], [8.126, 4.419, 6.538], [10.642, 4.737, 7.5], [1.273, 10.665, 3.107], [7.608, 7.082, 1.819], [2.541, 8.787, 1.308], [0.754, 2.101, 6.677], [6.265, 7.813, 5.386], [10.906, 10.603, 5.692], [0.217, 10.39, 0.289], [10.816, 4.278, 0.227], [0.076, 7.406, 6.44], [2.387, 10.723, 5.834], [3.441, 2.037, 10.676]], "Zr": [[11.094, 1.859, 8.474], [6.729, 3.215, 5.461], [0.996, 0.654, 5.169], [5.035, 3.372, 10.993], [9.884, 3.481, 6.043], [4.667, 6.471, 5.266], [11.034, 0.237, 1.967], [7.241, 7.081, 11.093], [3.526, 6.343, 8.896], [7.977, 6.621, 5.662], [10.306, 4.763, 9.665], [3.284, 3.187, 3.267]]}}, "run_times": ["melt and quench on the learned potential PET-MAD-S 1.6 (with VASP's single points, to correct its pressure), 6 runs (98 to 101 atoms): 6,101 to 9,635 s each on 4 vCPUs (AMD EPYC).", "r²SCAN+rVV10 relaxation in VASP, 6 runs (98 to 101 atoms): 407 to 1,795 s each on 16 vCPUs (AMD EPYC, Intel Xeon).", "r²SCAN response to a field in VASP, 4 runs (98 to 101 atoms): 1,779 to 4,041 s each on 16 vCPUs (AMD EPYC, Intel Xeon).", "r²SCAN+rVV10 force constants in VASP, 4 runs (98 to 101 atoms): 794 to 1,598 s each on 16 vCPUs (AMD EPYC, Intel Xeon).", "r²SCAN+rVV10 elastic constants in VASP, 6 runs (98 to 101 atoms): 1,569 to 2,097 s each on 16 vCPUs (AMD EPYC, Intel Xeon).", "HSE06 levels in VASP, 4 runs (98 to 101 atoms): 339 to 646 s each on 16 vCPUs (AMD EPYC, Intel Xeon).", "r²SCAN optical spectrum in VASP, 4 runs (98 to 101 atoms): 1,279 to 1,705 s each on 16 vCPUs (AMD EPYC)."]}